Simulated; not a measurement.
{"formula": "Ni5Pt", "space_group": "P4/mmm", "property": "orbital make-up of the electronic states", "method": {"name": "r²SCAN, with Löwdin's projections of the states", "program": "our DFT code", "known_error": "In our tests on 61 crystals, our DFT code and VASP agreed within 0.05 eV on a centre and 1 point on a share nine times in ten, but another choice of orbitals often changes a share by 10 to 60% of itself, and typically moves a centre by 0.1 eV, or by 0.3 for an early metal's d and 0.7 for a metal's p."}, "notes": ["Our DFT code projects the states on free atoms' orbitals, made orthogonal by Löwdin's method, and our own script averages over energy, so counts and shares are approximate.", "A shell's centre is the mean energy of the middle 80% of its filled states, over all its element's atoms, and its marks are the means around their 10% and 90% points. Its count includes its share of the bonds, so a formally empty shell has one too.", "Energies are from the Fermi level, and states are counted down to −12 eV. A shell may have gaps between its marks, so its centre is a mean and needn't be a level. Weight in a distant band can pull a mark far out, and the centre too.", "Densities of states are of both spins, and are converged to about 5%, except beside narrow peaks and in dips. Those at the Fermi level are averaged over about 0.1 eV, so beside a steep edge they take in its tail.", "The rest of the states lies in shells that aren't named, such as most elements' outer s, or in no orbital, as between the atoms. Most metals' empty p shells aren't projected on, so their neighbours' counts and shares take in part of that weight.", "These states are calculated without spin–orbit coupling, which would split Pt 5d.", "The remaining notes are on the crystal's structure and ground state.", "r²SCAN can give a metal moments that are too large, or that the real one lacks, and can choose the wrong order."], "caution": "The crystal's structure or ground state is in some doubt; see the notes after the results.", "values": {"filled_shells": {"Ni 3d": {"electrons_per_atom": 8.8, "centre_eV": -2.27, "lower_mark_eV": -4.2, "upper_mark_eV": -0.7}, "Pt 5d": {"electrons_per_atom": 9.0, "centre_eV": -3.97, "lower_mark_eV": -6.5, "upper_mark_eV": -1.0}}, "states_at_the_fermi_level_per_eV_per_atom": 1.3, "mean_states_per_eV_per_atom_in_ranges_from_the_fermi_level": {"−1.5 to 0 eV": 1.81, "−0.3 to 0 eV": 1.13, "0 to 0.3 eV": 1.4, "0 to 1.5 eV": 0.67}, "shares_at_the_fermi_level_percent": {"Ni 3d": 85, "Pt 5d": 8, "the rest": 7}, "states_at_the_fermi_level_per_eV_per_atom_of_its_element": {"Ni 3d": 1.33, "Pt 5d": 0.63}}, "structure": {"cell": {"a": 2.585, "c": 10.311}, "sites": [["Ni", "1a", 0, 0, 0], ["Ni", "2g", 0, 0, 0.3171], ["Ni", "2h", 0.5, 0.5, 0.1587], ["Pt", "1d", 0.5, 0.5, 0.5]], "relaxed_in": "r²SCAN", "starting_structure": "a calculated one from the Alexandria database"}, "ground_state": {"method": "r²SCAN", "program": "our DFT code", "energy_above_hull_meV_per_atom": 62, "magnetic_order": "ferromagnetic"}, "notes_on_the_results": {"notes": ["Within 1.5 eV of the Fermi level the density of states, per eV and atom and averaged over about 0.1 eV, is highest (3.05) at −1.20 eV. Within 1.5 eV of the Fermi level it is lowest (0.28) at the upper end of that range.", "The remaining notes are on the crystal's structure and ground state.", "Another structure of this formula, one from Alexandria in space group Cmmm, lies 55 meV per atom below the crystal."]}, "run_times": {"this_property": ["Our DFT code, r²SCAN single point with density of states (6 atoms, 784 k-points, 4,375-point k-mesh for the density of states, spin-polarised): 28 s on 16 vCPUs (AMD EPYC)."]}}